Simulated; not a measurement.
{"formula": "Li3PaSe4", "space_group": "P2/c", "property": "orbital make-up of the electronic states", "method": {"name": "r²SCAN, with Löwdin's projections of the states", "program": "our DFT code", "known_error": "In our tests on 61 crystals, our DFT code and VASP agreed within 0.05 eV on a centre and 1 point on a share nine times in ten, but another choice of orbitals often changes a share by 10 to 60% of itself, and typically moves a centre by 0.1 eV, or by 0.3 for an early metal's d and 0.7 for a metal's p."}, "notes": ["Our DFT code projects the states on free atoms' orbitals, made orthogonal by Löwdin's method, and our own script averages over energy, so counts and shares are approximate.", "A shell's centre is the mean energy of the middle 80% of its filled states, over all its element's atoms, and its marks are the means around their 10% and 90% points. Its count includes its share of the bonds, so a formally empty shell has one too.", "Energies are from the valence-band top, and states are counted down to −12 eV, or −17 for Pa 6d and Se 4p. A shell may have gaps between its marks, so its centre is a mean and needn't be a level. Weight in a distant band can pull a mark far out, and the centre too.", "In reality the 5f states of Pa are much changed by spin–orbit coupling and by correlation, which are left out, so their figures are only a rough guide.", "The shares of the highest filled and the lowest empty state are means over any states that are degenerate with them. Those within 0.3 eV can differ, since a flatter band nearby can outweigh that state.", "The rest of the states lies in shells that aren't named, such as most elements' outer s, or in no orbital, as between the atoms. Most metals' empty p shells aren't projected on, so their neighbours' counts and shares take in part of that weight.", "The d shell of Pa is wide enough to take in part of the neighbours' states, so its weight in the filled states can be too high.", "These states are calculated without spin–orbit coupling, which would split Se 4p.", "The remaining notes are on the crystal's structure and ground state.", "Few compounds of Pa have been made, so a missing competing phase is likelier than usual.", "The gap in r²SCAN is typically 20 to 30% too narrow, by our tests.", "With spin–orbit coupling a gap in r²SCAN is usually too narrow, so it needn't be nearer the real one than the gap without."], "values": {"filled_shells": {"Pa 6d": {"electrons_per_atom": 2.8, "centre_eV": null, "lower_mark_eV": null, "upper_mark_eV": -1.2}, "Pa 5f": {"electrons_per_atom": 1.7, "centre_eV": -1.05, "lower_mark_eV": -2.7, "upper_mark_eV": -0.4}, "Se 4p": {"electrons_per_atom": 4.7, "centre_eV": -1.65, "lower_mark_eV": -3.1, "upper_mark_eV": -0.4}}, "shares_within_0.3_eV_of_the_valence_band_top_percent": {"Se 4p": 88, "Pa 5f": 8, "Pa 6d": 2, "the rest": 2}, "shares_within_0.3_eV_of_the_conduction_band_bottom_percent": {"Pa 5f": 93, "Pa 6d": 3, "Se 4p": 3, "the rest": 2}, "shares_of_the_highest_filled_state_percent": {"Se 4p": 94, "Pa 5f": 4, "Pa 6d": 1, "the rest": 1}, "shares_of_the_lowest_empty_state_percent": {"Pa 5f": 99, "the rest": 1}}, "structure": {"cell": {"a": 6.823, "b": 7.975, "c": 6.961, "beta": 110.09}, "sites": [["Li", "2e", 0, 0.1043, 0.25], ["Li", "2e", 0, 0.6425, 0.25], ["Li", "2f", 0.5, 0.8845, 0.25], ["Pa", "2f", 0.5, 0.3545, 0.25], ["Se", "4g", 0.2454, 0.1246, 0.0071], ["Se", "4g", 0.2581, 0.3856, 0.4997]], "relaxed_in": "r²SCAN", "starting_structure": "a calculated one from the Alexandria database"}, "ground_state": {"method": "r²SCAN", "program": "our DFT code", "energy_above_hull_meV_per_atom": 0, "magnetic_order": "none"}, "notes_on_the_results": {"notes": ["Part of Pa 6d lies far down, among the s bands, which pull its lower mark down to −11.9 eV, and can pull its centre too, which comes out at −3.68 eV, so neither is given as a value."]}, "run_times": {"this_property": ["Our DFT code, r²SCAN single point with density of states (16 atoms, 4×4×4 k-mesh, 567-point k-mesh for the density of states): 27 s on 16 vCPUs (AMD EPYC)."]}}